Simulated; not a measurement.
{"formula": "C7H19Cl2N3OPtS", "space_group": "Cc", "property": "relaxed structure and formation energy", "method": {"name": "r²SCAN+rVV10", "program": "dft", "known_error": "On molecular and organic crystals with hydrogen in our tests, none with a Hubbard U, it put 14 formation energies 0.1 eV per atom below their measured enthalpies, and made volumes 5% too small, on average. Its competing phases and elements may have used any of our builds. Put on one zero, their energies agreed within 0.13 meV per atom in nine of ten, but about one magnetic run in fifty ended in another state."}, "notes": ["The values with spin–orbit coupling rest on a further run, with no atom moved. All the others leave it out.", "The hull is built from a list of measured and predicted phases of these elements, in the same method. Most of those were relaxed by a learned potential and then loosely by DFT, which in a few left the potential's cell as it was.", "In our tests the cohesive energies of 22 transition metals missed by 0.4 eV per atom on average, and a compound carries its elements' errors in proportion.", "The formation energy leaves out zero-point energy, which matters with so much hydrogen, and in our tests those of compounds rich in N–H bonds lay 0.06 to 0.19 eV per atom below their measured enthalpies.", "The cohesive energy is relative to free atoms, and not to free molecules.", "An organic compound can lie far above the hull and still keep, since its bonds change only over high barriers.", "The groups are judged by their atoms' distances, and leave out bonds to metals.", "A label such as N1 counts that element's sites, in the structure's order.", "Our list of phases has no other structure of this formula, so none was compared.", "In a crystal of molecules, the gap in r²SCAN+rVV10 was typically 35 to 45% narrower than by G₀W₀ in our tests."], "values": {"formation_energy_eV_per_atom": -0.267, "energy_above_hull_meV_per_atom": 209, "cohesive_energy_eV_per_atom": 4.01, "band_gap_eV": 3.16, "gap_is_direct": false, "least_direct_gap_eV": 3.18, "density_g_per_cm3": 2.13, "volume_Å3_per_atom": 10.55, "magnetic_order": "none", "formation_energy_with_spin_orbit_eV_per_atom": -0.265, "band_gap_with_spin_orbit_eV": 3.1, "least_direct_gap_with_spin_orbit_eV": 3.12, "covalent_groups_of_non_metals_per_formula_unit": {"C5H13N3": 1, "C2H6OS": 1}, "dimensions_of_bonding": 0, "is_polar": true, "nearest_neighbours_Å": {"N–H": 1.02, "H–C": 1.09, "N–C": 1.32, "O–S": 1.47, "N–Pt": 2.01, "Pt–Cl": 2.34}, "neighbours": {"N1 and N2": "3 C at 1.35 to 1.45 Å", "N3": "1 H at 1.02 Å, 1 C at 1.32 Å and 1 Pt at 2.01 Å (C–N–Pt 128°)", "H1, H2, H3, H4, H5, H6, H7, H8, H9, H11, H12, H13, H14, H15, H16, H17, H18 and H19": "1 C at 1.09 Å", "H10": "1 N at 1.02 Å, facing 1 O at 1.97 Å (N–H···O 170°)", "Pt": "1 N at 2.01 Å, 1 S at 2.17 Å and 2 Cl at 2.34 and 2.35 Å [PtNSCl₂ square]", "C1, C4, C5 and C7": "3 H at 1.09 Å and 1 N at 1.45 Å", "C2 and C6": "3 H at 1.09 Å and 1 S at 1.77 to 1.78 Å", "C3": "3 N (1 at 1.32 and 2 at 1.35 Å)", "O": "1 S at 1.47 Å", "S": "1 O at 1.47 Å, 2 C at 1.77 and 1.78 Å and 1 Pt at 2.17 Å", "Cl1 and Cl2": "1 Pt at 2.34 to 2.35 Å"}, "lowest_mixture_of_other_formulas": [{"formula": "NH4Cl", "space_group": "P-43m", "share_of_atoms": 0.353, "formation_energy_eV_per_atom": -0.706, "structure_is_from": "the Materials Project"}, {"formula": "CH4", "space_group": "I-43m", "share_of_atoms": 0.221, "formation_energy_eV_per_atom": -0.258, "structure_is_from": "the Materials Project"}, {"formula": "NH3·H2O", "space_group": "Pbca", "share_of_atoms": 0.206, "formation_energy_eV_per_atom": -0.675}, {"formula": "C", "share_of_atoms": 0.162}, {"formula": "PtS", "space_group": "P4_2/mmc", "share_of_atoms": 0.059, "formation_energy_eV_per_atom": -0.518, "structure_is_from": "the Materials Project"}], "energy_above_that_mixture_meV_per_atom": 209}, "structure": {"cell": {"a": 10.018, "b": 19.071, "c": 8.599, "beta": 119.2}, "sites": [["N", "4a", 0, 0.0243, 0], ["N", "4a", 0.0518, 0.1429, 0.0565], ["N", "4a", 0.234, 0.0605, 0.2338], ["H", "4a", 0.0313, 0.284, 0.5786], ["H", "4a", 0.0194, 0.2346, 0.1641], ["H", "4a", 0.0362, 0.0832, 0.5687], ["H", "4a", 0.0405, 0.4315, 0.4068], ["H", "4a", 0.0507, 0.4901, 0.5762], ["H", "4a", 0.1627, 0.4111, 0.6409], ["H", "4a", 0.1595, 0.1759, 0.322], ["H", "4a", 0.1718, 0.0436, 0.5189], ["H", "4a", 0.2011, 0.2285, 0.1802], ["H", "4a", 0.2448, 0.0106, 0.2802], ["H", "4a", 0.2808, 0.4592, 0.2764], ["H", "4a", 0.2872, 0.486, 0.9474], ["H", "4a", 0.3103, 0.4217, 0.4781], ["H", "4a", 0.3275, 0.2257, 0.9669], ["H", "4a", 0.3397, 0.3234, 0.341], ["H", "4a", 0.4175, 0.1893, 0.8481], ["H", "4a", 0.4558, 0.3747, 0.2825], ["H", "4a", 0.4845, 0.4379, 0.8452], ["H", "4a", 0.5069, 0.2866, 0.3522], ["Pt", "4a", 0.4339, 0.1105, 0.3128], ["C", "4a", 0.0518, 0.045, 0.4839], ["C", "4a", 0.0571, 0.4357, 0.5417], ["C", "4a", 0.0987, 0.0757, 0.0982], ["C", "4a", 0.1122, 0.1983, 0.189], ["C", "4a", 0.3357, 0.4671, 0.4206], ["C", "4a", 0.4227, 0.1945, 0.9773], ["C", "4a", 0.4574, 0.3345, 0.3729], ["O", "4a", 0.259, 0.0791, 0.9007], ["S", "4a", 0.4024, 0.1086, 0.0441], ["Cl", "4a", 0.1774, 0.3408, 0.9216], ["Cl", "4a", 0.4616, 0.1147, 0.5999]], "relaxed_in": "r²SCAN+rVV10", "before_relaxation": {"source": "a measured one from the Crystallography Open Database", "space_group": "Cc", "cell": {"a": 10.158, "b": 19.171, "c": 8.654, "beta": 119.3}, "sites": [["N", "4a", 0, 0.0249, 0], ["N", "4a", 0.0517, 0.1425, 0.0574], ["N", "4a", 0.2328, 0.0608, 0.2267], ["H", "4a", 0.011, 0.2843, 0.5631], ["H", "4a", 0.0308, 0.2305, 0.1689], ["H", "4a", 0.036, 0.0764, 0.5643], ["H", "4a", 0.0428, 0.4289, 0.4194], ["H", "4a", 0.0523, 0.4826, 0.566], ["H", "4a", 0.1473, 0.4116, 0.6254], ["H", "4a", 0.1512, 0.1769, 0.3082], ["H", "4a", 0.1561, 0.0432, 0.5163], ["H", "4a", 0.1928, 0.2218, 0.1822], ["H", "4a", 0.2403, 0.0172, 0.2509], ["H", "4a", 0.2834, 0.4666, 0.3057], ["H", "4a", 0.3021, 0.4918, 0.9756], ["H", "4a", 0.3183, 0.4251, 0.4822], ["H", "4a", 0.3311, 0.2234, 0.9589], ["H", "4a", 0.3538, 0.3248, 0.356], ["H", "4a", 0.4163, 0.1926, 0.8597], ["H", "4a", 0.4495, 0.3719, 0.2937], ["H", "4a", 0.489, 0.439, 0.8621], ["H", "4a", 0.4977, 0.2926, 0.3524], ["Pt", "4a", 0.4302, 0.1108, 0.3084], ["C", "4a", 0.0493, 0.0446, 0.4844], ["C", "4a", 0.0525, 0.4332, 0.5373], ["C", "4a", 0.0978, 0.076, 0.0954], ["C", "4a", 0.1115, 0.1974, 0.1899], ["C", "4a", 0.3374, 0.4682, 0.4355], ["C", "4a", 0.4163, 0.1948, 0.9729], ["C", "4a", 0.4552, 0.3348, 0.3749], ["O", "4a", 0.2593, 0.0795, 0.8985], ["S", "4a", 0.3989, 0.1094, 0.0395], ["Cl", "4a", 0.1679, 0.3401, 0.9144], ["Cl", "4a", 0.4582, 0.1137, 0.5918]]}}, "measured": ["Measured at 120 K: a = 10.158 Å, b = 19.171 Å, c = 8.654 Å and β = 119.30° (Eliseev et al., Acta Crystallographica E, 2013; COD 2237335). The relaxed volume is 2.4% smaller. In the measured cell, the relaxed fractional coordinates put every atom but H within 0.13 Å of its measured place, and every H within 0.29 Å. A measured place of H is often rough, above all where it was found with X-rays, which hardly see H and put it too near the atom that it is bonded to."], "notes_on_the_results": {"notes": ["DFT reaches this structure both by itself and after a learned potential has taken the relaxation's first steps. No distortion of lower symmetry was looked for, except any that an order of spins or orbitals brings, so the crystal may be unstable against one.", "The strongest bonds, judged by their lengths, form separate PtC₇ON₃H₁₉SCl₂ groups, and the shortest contact between those is H–O at 1.97 Å. Between atoms other than H it is N–O at 2.98 Å.", "The formation energy is relative to N₂ molecules, H₂ molecules, fcc Pt, graphite, O₂ molecules, orthorhombic S₈ and Cl₂ molecules.", "No moments survive from a start with parallel spins.", "The band gap is indirect, from a point near k = (0.5, 1, −0.27) to the zone-boundary point k = (0, 0, 0.5). The least direct gap lies at a point near k = (0.22, 0.05, −0.46). Here k is in the reciprocal axes of the conventional cell."]}, "run_times": {"relaxation_and_ground_state": ["The learned potential PET-MAD, first guess at the structure, which DFT may not use (68 atoms): 29 s on 4 vCPUs (Intel Xeon).", "r²SCAN+rVV10 single point, 3 runs (68 atoms): from 14 s (12 k-points) to 33 s (16 k-points, spin-polarised) on 16 vCPUs, summing to 73 s.", "r²SCAN+rVV10 relaxation, 3 runs (68 atoms): from 20 s (12 k-points, 11 steps) to 61 s (63 k-points, 2 steps) on 16 vCPUs, summing to 2.1 min.", "r²SCAN+rVV10 single point with band energies, 3 runs (68 atoms, 16 k-points): from 14 s (bands at 17 k-points) to 2.0 min (bands at 58 k-points) on 16 vCPUs, summing to 3.6 min.", "r²SCAN+rVV10+SOC single point with band energies (68 atoms, 12 k-points, bands at 13 k-points): 1.9 min on 16 vCPUs (Intel Xeon).", "Together these used 2.4 vCPU-hours."]}}